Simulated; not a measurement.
{"formula": "BaHgF6", "space_group": "R-3m", "property": "refractive index and optical absorption", "method": {"name": "r²SCAN by independent particles, moved to HSE06's gap, without excitons, local fields, phonons or spin–orbit coupling", "program": "dft", "known_error": "We have no test on magnets, and in our tests on 54 other crystals with direct gaps over 1.2 eV, it missed the refractive index measured below the gap by 3% on average."}, "notes": ["Spin–orbit coupling, which is left out, narrows the band gap by an estimated 0.08 eV, and may move the onsets by as much.", "The onsets share the error of HSE06's gap. We have no test on such magnets, and in our tests on 44 magnetic insulators of 3d metals HSE06 missed the measured gap by 0.7 eV on average.", "The remaining notes are on the crystal's structure and ground state.", "The gap of a halide in r²SCAN is typically 25 to 35% too narrow, by our tests.", "r²SCAN can choose the wrong magnetic order, or give one to a crystal that really has none."], "caution": "Some of these results are doubtful; see the notes after them.", "structure": {"cell": {"a": 7.605, "c": 7.449}, "sites": [["Ba", "3a", 0, 0, 0], ["Hg", "3b", 0, 0, 0.5], ["F", "18h", 0.1196, 0.8804, 0.6817]], "relaxed_in": "r²SCAN", "starting_structure": "a calculated one from the Alexandria database"}, "values": {"refractive_index_at_long_wavelengths": 2.07, "electronic_permittivity": 4.29, "refractive_index_at_589_nm": 2.57, "refractive_index_at_589_nm_by_polarisation": {"across c": 2.34, "along c": 2.97}, "birefringence_at_long_wavelengths": 0.334, "birefringence_at_589_nm": 0.631, "abbe_number": null, "onset_of_direct_absorption_at_1_per_μm_eV": 2.49, "onset_above_band_gap_eV": 0.03, "onset_of_direct_absorption_at_10_per_μm_eV": 2.51, "direct_absorption_at_589_nm_per_μm": 0, "efficiency_of_an_ideal_solar_cell_0.5_μm_thick_by_direct_absorption_percent": 10.0}, "ground_state": {"method": "r²SCAN", "program": "dft", "energy_above_hull_meV_per_atom": 0, "magnetic_order": "antiferromagnetic"}, "notes_on_the_results": {"notes": ["Every transition is moved up by 1.31 eV, which makes the least direct gap 2.49 eV, as in HSE06. The band gap in HSE06 is 2.46 eV, and without phonons nothing is absorbed between the two.", "The transition across r²SCAN's least direct gap is weak: its Kane energy 2|p|²/m is 0.05 eV, as a mean over polarisations (0.07 across c and 0.00 along c). That is summed over the 3 transitions within about 0.03 eV of the lowest. The first transition at that point whose mean Kane energy is 1 eV or more lies 0.07 eV higher. But absorption is strong just above that gap, so the transition across the least direct gap doesn't describe the edge.", "Up to 9 eV, the mean ε₂, smoothed by 0.1 eV, has peaks of 14 at 2.6 eV, 4.9 at 4.1 eV, 5.3 at 4.9 eV and 0.50 at 5.8 eV.", "The mean index rises by 3.1579 from 656 to 486 nm, for an Abbe number of 0.5, which doesn't count, since the crystal absorbs at or near those wavelengths.", "Sunlight (AM1.5G) offers 6.7 mA/cm² above the band gap of 2.46 eV, of which a film 500 nm thick on a mirror, with no reflection at its front, absorbs 5.1. With only the radiative loss of a perfect absorber with that gap, a film's efficiency would be 10.0%. That is as uncertain as the absorption near the edge.", "The shift exceeds the gap that it corrects, so the strength of the absorption near the edge is uncertain. Where that absorption is strong, the index is uncertain too, even at long wavelengths. In a magnet one shift for all transitions is crude, and those within an ion's own shell, which colour many such crystals, are missing. If p, d or f levels of Hg form a band edge, spin–orbit coupling mixes them, which can brighten a weak or forbidden transition, though not one that parity forbids."]}, "run_times": {"this_property": ["HSE06 single point with band energies (32 atoms, 16 k-points, bands at 2 k-points, spin-polarised): 77 s on 16 vCPUs (Intel Xeon).", "r²SCAN single point with independent-particle optics (32 atoms, 108 k-points, 267 bands, k·p interpolation between the k-points, spin-polarised): 72 s on 16 vCPUs (AMD EPYC).", "r²SCAN single point with independent-particle optics (32 atoms, 108 k-points, 1 k-point for the optics, 62 empty bands, spin-polarised): 36 s on 16 vCPUs (Intel Xeon).", "Together these used 49 vCPU-minutes."]}}